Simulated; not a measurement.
{"formula": "RbNdW2O8", "space_group": "C2/c", "property": "surface energy and band edges", "of": {"face": "(0 0 1)", "termination": "O, with O at 0.23 Å and O at 0.66 Å beneath it as cut"}, "method": {"name": "r²SCAN on a slab, with HSE06 for the band edges that are marked so", "program": "our DFT code", "known_error": "In our tests on ten faces, ionisation energies were on average 0.4 eV off in HSE06 and 0.8 in r²SCAN, and up to 1.1 and 1.7 too low (MgO), and seven faces' affinities 0.3 and 0.4 eV off on average, and up to 0.9 and 1.2; the surface energy is untested."}, "notes": ["The band edges are the crystal's own, and leave out the face's states in the gap.", "The cut breaks 10.4 Rb–O (2.92 to 3.11 Å), 6.9 W–O (1.95 to 2.36 Å) and 3.5 Nd–O (2.45 Å) bonds per nm², for the two new faces together.", "The band edges leave out the 4f levels of Nd, which may really lie in the gap and set the ionisation energy or the affinity.", "The slab is bare and stoichiometric. A learned potential (PET-OMat) chose its cut and starting positions, from which r²SCAN relaxed it, with its middle held. A reconstruction may have been missed.", "The values leave out spin–orbit coupling.", "The remaining notes are on the crystal's structure and ground state.", "Nd is calculated as trivalent, with its 4f electrons held in the core, so their moment and levels are left out. Its PAW file is pslibrary's, regenerated with an added f projector that was set by agreement with VASP.", "The gap in r²SCAN is usually too narrow, but the 4f levels that are left out, above all Pr's and Tb's, can really lie inside a wide gap, and make the real one narrower still.", "The ground state's values with spin–orbit coupling are our DFT code's without it, plus the changes that VASP finds in r²SCAN, since our DFT code can't add it with our PAW files that hold 4f electrons in the core."], "structure": {"cell": {"a": 10.822, "b": 10.681, "c": 7.685, "beta": 130.58}, "sites": [["Rb", "4e", 0, 0.1974, 0.25], ["Nd", "4e", 0, 0.7729, 0.25], ["W", "8f", 0.1921, 0.4992, 0.7325], ["O", "8f", 0.0249, 0.3947, 0.9757], ["O", "8f", 0.132, 0.0751, 0.6926], ["O", "8f", 0.1869, 0.4302, 0.4366], ["O", "8f", 0.2326, 0.1563, 0.137]], "relaxed_in": "r²SCAN", "starting_structure": "a calculated one from the Materials Project", "slab": {"atoms": 72, "thickness_A": 17.5, "surface_cell": {"a": 7.6, "b": 7.6, "gamma": 90.8}}}, "values": {"surface_energy_J_per_m2": 0.67, "ionisation_energy_eV": 7.46, "electron_affinity_eV": 3.23, "ionisation_energy_hse06_eV": 8.23, "electron_affinity_hse06_eV": 2.93, "gap_at_face_eV": 3.83, "filled_surface_states_above_valence_top_eV": 0.4, "tensile_surface_stress_averaged_over_directions_N_per_m": 1.7, "outer_atoms_move_out_from_slab_middle_A": {"O": 0.04}}, "ground_state": {"method": "r²SCAN", "program": "our DFT code", "energy_above_hull_meV_per_atom": 0, "magnetic_order_without_4f_moments": "none"}, "run_times": {"this_property": ["The learned potential PET-OMat, first guess at the structure, which DFT may not use (24 atoms): 19 s on 4 vCPUs (Intel Xeon).", "The learned potential PET-OMat, screening and relaxations of candidate slabs, 3 runs (at most 128 atoms): from 2.4 min (1 face) to 15 min (12 faces) on 16 vCPUs, summing to 23 min.", "Our DFT code, r²SCAN relaxation in a fixed cell, 5 runs (9 k-points, cell with vacuum): from 52 s (72 atoms, 8 steps) to 2.5 min (48 atoms, 13 steps) on 16 vCPUs (Intel Xeon), summing to 7.8 min.", "Our DFT code, r²SCAN relaxation in a fixed cell (48 atoms, 9 k-points, cell with vacuum, 8 steps): 5 s on one H100 GPU.", "Our DFT code, r²SCAN single point, 8 runs (cell with vacuum): from 15 s (48 atoms, 4 k-points) to 57 s (72 atoms, 9 k-points) on 16 vCPUs (Intel Xeon), summing to 3.8 min.", "Our DFT code, r²SCAN single point, 4 runs: from 12 s (24 atoms, 45 k-points) to 93 s (48 atoms, 9 k-points, cell with vacuum) on 4 vCPUs, summing to 2.5 min.", "Our DFT code, r²SCAN single point with band energies, 3 runs (72 atoms, 9 k-points, bands at 20 k-points, cell with vacuum): 72 to 97 s each on 16 vCPUs (Intel Xeon), summing to 4.0 min.", "Our DFT code, r²SCAN single point with band energies, 2 runs (24 atoms, bands at 1 k-point): 23 s (16 k-points) and 26 s (3×3×3 k-mesh) on 4 vCPUs (Intel Xeon).", "Our DFT code, HSE06 single point with band energies (24 atoms, 16 k-points, bands at 4 k-points): 1.9 min on 16 vCPUs (Intel Xeon).", "Our DFT code, HSE06 single point, 3 runs (48 atoms, 4 k-points, cell with vacuum): 13 to 25 min each on 16 vCPUs (Intel Xeon), summing to 51 min.", "Together these used 24 vCPU-hours and 5 s of an H100.", "These runs were for 3 cuts of its faces together."]}}